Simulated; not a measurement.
{"formula": "BaV2O6", "space_group": "C222", "property": "large polarons", "method": {"name": "r²SCAN, by Fröhlich's model and Feynman's solution of it, from the band masses, the Born charges and the vibrations at Γ", "program": "dft", "known_error": "In our tests on six simple semiconductors and halides, the electrons' coupling lay within 20% of the value that follows from measurements in five (listed by Devreese, arXiv:cond-mat/0004497) and was half of it in CuCl (whose measured phonon we took from memory), and holes, edges of d or f bands and compounds of Pb, Bi or Po weren't tested."}, "notes": ["Masses are in electron masses, at the polar phonons' energy from each band edge, and α is the Fröhlich coupling. The model leaves out short-range forces, which can trap a carrier whatever its α.", "Here k is in the reciprocal vectors of the cell that is given.", "The remaining notes are on the crystal's structure and ground state.", "In our tests on thirteen oxides of pentavalent V, the gap in r²SCAN was from 13% narrower than the measured one to 30% wider, and more often wider."], "caution": "Some of these results are doubtful; see the notes after them.", "values": {"electron_frohlich_coupling": null, "electron_polaron_binding_meV": null, "electron_polaron_mass_m_e": null, "hole_frohlich_coupling": null, "hole_polaron_binding_meV": null, "hole_polaron_mass_m_e": null, "mean_longitudinal_polar_phonon_meV": null}, "structure": {"cell": {"a": 8.479, "b": 12.665, "c": 7.929}, "sites": [["Ba", "2a", 0, 0, 0], ["Ba", "4h", 0, 0.1638, 0.5], ["V", "4k", 0.25, 0.25, 0.9345], ["V", "8l", 0.176, 0.4265, 0.2599], ["O", "4j", 0, 0.5, 0.2469], ["O", "8l", 0.094, 0.2257, 0.8178], ["O", "8l", 0.1671, 0.0009, 0.7005], ["O", "8l", 0.1686, 0.3401, 0.4122], ["O", "8l", 0.2242, 0.3668, 0.0613]], "relaxed_in": "r²SCAN", "starting_structure": "a calculated one from the Materials Project"}, "ground_state": {"method": "r²SCAN", "program": "dft", "energy_above_hull_meV_per_atom": 0, "magnetic_order": "none"}, "notes_on_the_results": {"notes": ["A polar vibration is so soft that the coupling depends on small errors in the forces. The lowest polar one lies at 3 cm⁻¹, and its kinetic energy is 72% Ba and 21% O.", "ε∞ is 3.60 and ε₀ is too large to be sure of, and 1/ε∞ − 1/ε₀, as a mean over directions, is 0.257. The longitudinal polar modes that screen most lie between 2 and 125 meV. One mean stands for them only roughly. Of all this, only ε∞ counts as a value.", "Electrons, at the zone-boundary point k = (0, 1, 0.5): the conductivity mass is 2.7, and α uses ⟨√m⟩² = 3.0. Summed over the polar modes, α is 17.46, and with a mean phonon of 16 meV the length √(ħ/2mω) is 8.8 Å. The polaron is bound by 573 meV, and its mass is 8400. With the band's anisotropy, the coupling is taken to add to the polaron's mass as α = 20.52 would in a round band. By direction and band, the masses run from about 1.5 to 7.3 or more, so one mass stands for them only roughly. The polaron's binding and mass are unsure, since so strongly coupled a carrier may well trap itself and hop, which a large polaron's model doesn't describe. None of these numbers for the electrons counts as a value, since they rest on that soft vibration.", "Holes, at the zone-boundary point k = (0, 1, 0): the conductivity mass is 2.9, and α uses ⟨√m⟩² = 3.4. Summed over the polar modes, α is 18.77, and with a mean phonon of 17 meV the length √(ħ/2mω) is 8.2 Å. The polaron is bound by 668 meV, and its mass is 12000. With the band's anisotropy, the coupling is taken to add to the polaron's mass as α = 22.00 would in a round band. By direction and band, the masses run from about 1.9 to 14 or more, so one mass stands for them only roughly. The polaron's binding and mass are unsure, since so strongly coupled a carrier may well trap itself and hop, which a large polaron's model doesn't describe. None of these numbers for the holes counts as a value, since they rest on that soft vibration.", "The lowest vibration at Γ, at 3 cm⁻¹, is too near zero to tell whether the crystal would distort.", "The stiffness against its softest strain is too small, or too uncertain, to tell whether the structure is mechanically stable.", "The remaining notes are on the crystal's structure and ground state.", "Only estimates put some other structures of this formula higher, so one may still be lower. They rest partly on a stored DFT result in the DFT code's r²SCAN+rVV10, shifted by a fit to the scale of the DFT code's r²SCAN, and partly on a structure that a learned potential relaxed, and DFT didn't."]}, "run_times": {"this_property": ["r²SCAN DFPT Γ-point phonons, permittivity and Born charges with their ground state (27 atoms, 3×3×3 k-mesh): 11 min on 16 vCPUs (AMD EPYC).", "r²SCAN single point with band energies, 2 runs (27 atoms, 3×3×3 k-mesh, bands at 56 k-points): 39 to 88 s each on 16 vCPUs (Intel Xeon).", "r²SCAN single point with band energies (27 atoms, 3×3×3 k-mesh, bands at 6 k-points): 28 s on 4 vCPUs (AMD EPYC).", "Together these used 3.5 vCPU-hours."]}}